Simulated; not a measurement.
{"formula": "Sr2MgSi2O7", "space_group": "P-42_1m", "property": "relaxed structure and ground state", "method": {"name": "RPBE", "program": "dft", "in_general": "The crystal is relaxed with density functional theory in a plane-wave PAW code, using RPBE, a GGA functional, with spin. DFT starts from a learned potential's guess (PET-MAD or PET-OMat) where that lies near the starting structure, and from the starting structure too where the guess goes far. A few collinear magnetic orders are tried wherever a moment survives, and the relaxation keeps the starting symmetry unless such an order lowers it. All this is at 0 K, for perfectly ordered crystals, without zero-point energy, spin–orbit coupling, a Hubbard U or long-range dispersion forces."}, "values": {"volume_Å3_per_atom": 14.75, "density_g_per_cm3": 3.45, "formation_energy_eV_per_atom": -2.831, "band_gap_eV": 4.57, "least_direct_gap_eV": 4.85, "magnetic_order": "none"}, "structure": {"cell": {"a": 8.176, "c": 5.296}, "sites": [["Sr", "4e", 0.1674, 0.6674, 0.4923], ["Mg", "2a", 0, 0, 0], ["Si", "4e", 0.3616, 0.8616, 0.0573], ["O", "2c", 0, 0.5, 0.8347], ["O", "4e", 0.3595, 0.8595, 0.7504], ["O", "8f", 0.0798, 0.1906, 0.8026]], "relaxed_in": "RPBE", "starting_structure": "a measured one from the Crystallography Open Database", "before_relaxation": {"space_group": "P-42_1m", "cell": {"a": 8.011, "c": 5.164}, "sites": [["Sr", "4e", 0.1659, 0.6659, 0.4926], ["Mg", "2a", 0, 0, 0], ["Si", "4e", 0.3647, 0.8647, 0.0542], ["O", "2c", 0, 0.5, 0.842], ["O", "4e", 0.3616, 0.8616, 0.7494], ["O", "8f", 0.0788, 0.1947, 0.8111]]}}, "measured": ["Measured at 293 K: a = 8.011 Å and c = 5.164 Å (Endo et al., Inorganic Chemistry, 2010; COD 4317123). The relaxed volume is 6.8% larger. In the measured cell, the relaxed fractional coordinates put every atom within 0.06 Å of its measured place."], "notes_on_the_results": {"notes": ["Relaxed Sr₂MgSi₂O₇: space group P-42_1m, 24 atoms in the primitive cell, 14.75 Å³ per atom, 3.45 g/cm³", "Neighbours: Sr has 8 O at 2.60 to 2.85 Å. Mg has 4 O at 1.99 Å [MgO₄ tetrahedron, angles 106 to 117°]. Si has 4 O (1 at 1.63, 2 at 1.65 and 1 at 1.70 Å) [SiO₄ tetrahedron, angles 103 to 116°]. O1 has 2 Si at 1.70 Å (141° apart) and 2 Sr at 2.65 Å. O2 has 1 Si at 1.63 Å and 3 Sr (1 at 2.61 and 2 at 2.83 Å). O3 has 1 Si at 1.65 Å, 1 Mg at 1.99 Å and 2 Sr at 2.60 and 2.85 Å. The shortest Mg–Si distance is 3.18 Å, Si–Si 3.20 Å, Sr–Si 3.22 Å and Sr–Sr 3.87 Å.", "Formation energy: −2.831 eV per atom, from fcc Sr (space group Fm-3m, ferromagnetic in RPBE, unlike the real metal), hcp Mg (space group P6_3/mmc), Si (space group Fd-3m) and O₂ molecules.", "Magnetism: no moments survive from a start with parallel spins.", "Band gap (RPBE): 4.57 eV, indirect, from Z to Γ. The least direct gap is 4.85 eV, at Γ."]}, "run_times": {"this_calculation": ["RPBE single point, 2 runs (24 atoms): 16 s (175 k-points) and 33 s (24 k-points, spin-polarised) on 4 vCPUs.", "RPBE relaxation (24 atoms, 24 k-points, 7 steps): 23 s on 4 vCPUs (Intel Xeon).", "RPBE single point with band energies, 2 runs (24 atoms, 24 k-points): 22 s (bands at 39 k-points) and 33 s (bands at 6 k-points) on 4 vCPUs.", "Together these used 8.5 vCPU-minutes."]}}